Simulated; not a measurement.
{"material": "amorphous SiO₂/largely crystalline HfO₂ with an oxide layer of 75% V and 25% Sc", "family": "dipole layers between amorphous silica and largely crystalline hafnia", "design": {"dopant": "V", "codopant": "Sc", "share": 25}, "added_cations_1e14_per_cm2": {"Sc": 1.81, "V": 5.44}, "method": "Learned potentials made this structure. NEP89 quenched the two films, and PET-MAD relaxed them, and then, with every mass set to 25 u, melted the middle of the stack at 5000 K, held it at 3200 K for 4.5 ps, cooled it to 1400 K in 9 ps and then to 100 K, and relaxed it. r²SCAN at 500 eV (PAW, Γ point, dipole correction) then relaxed it for up to 12 steps, towards 0.12 eV/Å. Atoms tagged 0 stayed where the potentials put them, and those tagged 2 moved as one body. The undoped stacks' and crystalline oxides' values were calculated beforehand in the DFT code, with the same PAW files. A threshold shift is the vacuum step of a blank, which is the same stack with a layer of HfO₂, less this stack's.", "check_against_measurements": "This method missed its check: for six elements, differences between mean shifts were 0.32 V off, where 0.25 was allowed and predicting no change gives 0.44. That supports a large change's direction, and not its size. The other quantities are unchecked. Measured with Sc alone, in other stacks: −0.05 V for a whole film of its oxide, with fixed charge taken out (Adachi et al., ECS Transactions 11(4), 157, 2007). No measured shift was compared for V.", "limits": "There is no silicon channel, gate metal or fixed charge, and the layer was put at the interface by hand. The potentials have no explicit long-range electrostatics. PET-MAD's energies favour large dipoles more than r²SCAN's do, so it probably exaggerates differences between layers. The slab's free faces can set its gap. The melt's height is fixed by an assumed volume for each oxide, which the added thickness mostly repeats.", "note": "This is one small glass. Its step scatters from glass to glass by 0.6 to 1.2 V, depending on the layer, so only the mean of many is a prediction. A state's shares are as the DFT code divides it among the atoms, and another division would give other shares.", "zero_of_the_shifts": "The blank only adds HfO₂ to HfO₂, which should shift nothing, yet its vacuum step lies 0.26 ± 0.05 V from that of the stack with no layer, for an unknown cause. So the zero of these shifts is unsure by about that much, and those from the blank were mostly more negative than the measured ones. This layer's mean shift is negative from the blank and positive from the stack with no layer, so the calculation doesn't show which way it moves a threshold.", "threshold_shift_of_all_cells_V": {"mean": -0.127, "standard_error": 0.072, "cells": 121, "mean_from_the_stack_with_no_layer": 0.141}, "r2SCAN": {"vacuum_step_hafnia_less_silica_eV": -1.526, "slab_gap_eV": 1.728, "highest_filled_state_shares": {"Si": 0.0, "O": 0.94, "Hf": 0.04, "V": 0.01, "Sc": 0.0}, "lowest_empty_state_shares": {"Si": 0.0, "O": 0.23, "Hf": 0.03, "V": 0.75, "Sc": 0.0}, "threshold_shift_V": -0.002, "largest_force_left_eV_per_angstrom": 1.133, "dopants": {"Sc": {"effective_coordination_number": 4.69, "oxygen_bond_angstrom": 2.071, "share_of_its_oxygens_on_Si": 0.33, "share_of_its_oxygens_on_Hf": 0.44}, "V": {"effective_coordination_number": 4.07, "oxygen_bond_angstrom": 1.758, "share_of_its_oxygens_on_Si": 0.27, "share_of_its_oxygens_on_Hf": 0.5}}, "Si_O_Si_bridges": 43, "oxygens_on_one_Si": 10, "O_O_bonds": 0}, "structure_from_the_learned_potentials": {"cell_angstrom": [10.5, 10.5, 30.0], "elements": "Si O O O O O O O O O Si O Si O O Si Si Si O O O O Si O O O O O Si O O Si O O O Si Si O O O O O O O O Si O Si O O Si Si Si O Si Si Si Si O O Si O O Si O O O Si O O Si O O O Hf Hf Hf O O Hf Hf O O O O Hf O O O Hf O O Hf O O O Hf O O Hf Hf Hf O Hf O O O O Hf O Hf O O O Hf Hf O O O O Hf O Hf O Hf O O O O Hf O O O O O O O Hf O O O O Hf Hf V O Sc O V O O V O O O O Sc O O O O O V O V O V O O O", "tags": "10111111100010110000100100100100111111000100100010111111100011001100011121121111111122221112121212122121122122222111212221212212122211211121122211111111111111111111111111", "positions_angstrom": [[5.114, 2.547, 12.296], [1.604, 3.578, 8.819], [8.777, 1.642, 9.992], [0.814, 2.477, 11.221], [6.007, 8.889, 17.023], [7.996, 9.608, 9.984], [7.951, 0.08, 12.312], [5.08, 7.709, 14.565], [5.599, 10.189, 10.817], [5.848, 6.997, 9.182], [1.526, 3.075, 7.286], [8.261, 9.441, 5.555], [8.009, 2.612, 11.087], [1.726, 1.472, 7.221], [8.634, 5.835, 12.263], [8.848, 5.342, 10.73], [8.939, 3.014, 6.201], [4.393, 4.19, 7.228], [9.164, 0.213, 7.678], [5.529, 4.785, 6.17], [2.941, 9.886, 10.41], [5.599, 0.946, 6.383], [9.341, 0.075, 6.06], [10.41, 0.507, 12.872], [7.541, 5.536, 7.739], [2.897, 3.779, 6.622], [0.67, 2.672, 13.935], [0.413, 10.182, 5.798], [8.28, 0.438, 8.998], [10.337, 4.844, 10.352], [4.138, 5.215, 8.461], [7.196, 8.347, 6.187], [7.858, 4.1, 10.439], [4.077, 9.494, 12.791], [3.318, 7.724, 8.786], [9.165, 10.043, 13.251], [3.012, 9.305, 8.898], [4.707, 4.051, 11.882], [1.435, 9.415, 8.038], [3.192, 10.084, 6.15], [8.231, 4.339, 5.498], [8.646, 10.063, 14.782], [5.116, 2.912, 7.924], [6.744, 0.899, 8.713], [6.538, 8.532, 12.456], [7.1, 5.345, 6.18], [7.702, 2.66, 7.225], [7.386, 6.855, 8.683], [3.986, 1.481, 11.745], [7.171, 6.848, 5.499], [1.103, 3.83, 10.353], [4.323, 6.564, 9.32], [10.49, 2.1, 12.579], [6.517, 2.22, 11.542], [4.115, 10.397, 11.432], [5.408, 8.983, 13.596], [7.034, 9.667, 11.332], [1.708, 10.411, 6.782], [7.702, 8.119, 7.716], [9.097, 1.572, 5.409], [1.953, 5.991, 14.242], [3.222, 5.769, 13.281], [4.488, 10.1, 8.379], [6.295, 1.896, 7.522], [8.443, 6.654, 9.864], [9.003, 2.724, 12.37], [5.653, 8.899, 6.205], [4.717, 10.113, 6.77], [10.487, 3.394, 6.712], [2.27, 4.585, 11.125], [3.573, 5.178, 11.823], [4.069, 6.397, 10.896], [4.8, 5.989, 24.591], [1.37, 5.942, 20.871], [2.021, 7.659, 16.94], [6.239, 9.492, 23.064], [0.152, 2.555, 19.124], [1.085, 5.999, 17.401], [6.877, 1.146, 16.418], [7.95, 0.82, 20.417], [2.917, 7.725, 20.566], [6.593, 2.518, 20.92], [4.225, 4.73, 18.94], [3.969, 5.994, 20.962], [2.358, 5.991, 24.539], [0.988, 2.491, 23.059], [10.051, 9.49, 24.59], [5.124, 0.742, 22.773], [9.577, 7.718, 18.97], [5.329, 2.626, 18.959], [6.803, 6.989, 18.906], [10.373, 7.741, 22.776], [5.272, 9.562, 19.005], [5.125, 7.74, 22.777], [1.539, 0.805, 18.828], [10.374, 4.242, 22.775], [0.025, 9.553, 19.196], [2.358, 2.491, 24.532], [5.847, 10.151, 14.637], [8.904, 4.239, 24.168], [6.242, 2.49, 23.069], [8.035, 4.196, 20.471], [10.051, 5.99, 24.59], [8.028, 7.718, 20.423], [6.455, 0.843, 19.017], [5.124, 4.239, 22.776], [2.4, 0.738, 22.577], [9.576, 4.282, 18.941], [0.989, 5.991, 23.064], [2.358, 9.494, 24.537], [3.652, 4.238, 24.165], [7.609, 2.493, 24.546], [7.652, 4.236, 22.584], [9.019, 9.518, 20.632], [2.858, 4.308, 20.55], [0.154, 6.003, 19.21], [7.652, 0.746, 22.584], [1.322, 2.456, 20.89], [7.651, 7.74, 22.583], [4.799, 9.49, 24.588], [3.652, 0.739, 24.162], [9.128, 2.512, 20.664], [6.238, 5.989, 23.066], [6.501, 5.929, 21.013], [3.653, 7.739, 24.166], [7.609, 9.494, 24.537], [3.83, 9.566, 20.568], [2.402, 4.242, 22.578], [1.236, 9.651, 20.888], [8.903, 7.74, 24.166], [10.052, 2.489, 24.588], [10.373, 0.74, 22.772], [3.786, 6.477, 16.807], [9.522, 0.838, 18.964], [4.8, 2.488, 24.591], [3.914, 2.531, 20.444], [9.621, 4.263, 15.515], [2.72, 0.797, 20.486], [7.609, 5.992, 24.539], [1.079, 9.556, 17.135], [9.053, 5.983, 20.747], [2.401, 7.74, 22.582], [0.989, 9.491, 23.063], [8.904, 0.74, 24.167], [5.306, 7.345, 16.272], [6.5, 9.316, 20.678], [5.052, 1.495, 15.514], [8.86, 6.884, 14.799], [7.44, 10.078, 16.121], [3.052, 0.831, 15.994], [6.588, 4.296, 19.037], [9.543, 6.841, 13.385], [6.398, 6.229, 16.323], [3.983, 0.696, 18.644], [0.584, 5.939, 13.382], [1.755, 4.066, 18.908], [3.012, 4.469, 17.25], [0.739, 2.711, 16.964], [4.477, 2.93, 17.098], [4.535, 7.544, 19.233], [8.413, 9.69, 17.348], [5.18, 2.453, 13.894], [5.523, 5.996, 19.555], [1.627, 7.85, 19.064], [2.58, 0.067, 17.37], [1.932, 7.408, 14.99], [0.515, 3.542, 15.475], [9.64, 8.53, 12.837], [3.516, 9.105, 17.43], [2.003, 4.691, 15.31]]}, "structure_after_r2SCAN": {"cell_angstrom": [10.5, 10.5, 30.0], "elements": "Si O O O O O O O O O Si O Si O O Si Si Si O O O O Si O O O O O Si O O Si O O O Si Si O O O O O O O O Si O Si O O Si Si Si O Si Si Si Si O O Si O O Si O O O Si O O Si O O O Hf Hf Hf O O Hf Hf O O O O Hf O O O Hf O O Hf O O O Hf O O Hf Hf Hf O Hf O O O O Hf O Hf O O O Hf Hf O O O O Hf O Hf O Hf O O O O Hf O O O O O O O Hf O O O O Hf Hf V O Sc O V O O V O O O O Sc O O O O O V O V O V O O O", "tags": "10111111100010110000100100100100111111000100100010111111100011001100011121121111111122221112121212122121122122222111212221212212122211211121122211111111111111111111111111", "positions_angstrom": [[5.255, 2.499, 12.162], [1.604, 3.578, 8.819], [8.849, 1.642, 9.946], [0.903, 2.479, 11.163], [6.479, 9.184, 16.828], [8.1, 9.597, 9.959], [8.185, -0.0, 12.308], [5.62, 7.711, 14.729], [5.753, 10.074, 10.842], [5.848, 6.997, 9.182], [1.526, 3.075, 7.286], [8.261, 9.441, 5.555], [8.137, 2.586, 11.08], [1.726, 1.472, 7.221], [8.762, 5.833, 12.276], [8.894, 5.355, 10.723], [8.939, 3.014, 6.201], [4.393, 4.19, 7.228], [9.164, 0.213, 7.678], [5.529, 4.785, 6.17], [3.067, 9.777, 10.467], [5.599, 0.946, 6.383], [9.341, 0.075, 6.06], [10.641, 0.509, 12.861], [7.541, 5.536, 7.739], [2.897, 3.779, 6.622], [0.907, 2.731, 13.858], [0.413, 10.182, 5.798], [8.28, 0.438, 8.998], [10.373, 4.862, 10.317], [4.138, 5.215, 8.461], [7.196, 8.347, 6.187], [7.928, 4.086, 10.487], [4.324, 9.308, 12.836], [3.321, 7.724, 8.736], [9.441, 9.981, 13.198], [3.033, 9.301, 8.91], [4.774, 3.921, 11.556], [1.435, 9.415, 8.038], [3.192, 10.084, 6.15], [8.231, 4.339, 5.498], [9.046, 10.005, 14.787], [5.116, 2.912, 7.924], [6.744, 0.899, 8.713], [6.796, 8.443, 12.458], [7.1, 5.345, 6.18], [7.702, 2.66, 7.225], [7.386, 6.855, 8.683], [4.153, 1.329, 11.82], [7.171, 6.848, 5.499], [1.144, 3.857, 10.338], [4.324, 6.578, 9.276], [10.658, 2.105, 12.557], [6.661, 2.096, 11.468], [4.276, 10.241, 11.486], [5.717, 8.936, 13.627], [7.212, 9.605, 11.346], [1.708, 10.411, 6.782], [7.702, 8.119, 7.716], [9.097, 1.572, 5.409], [2.238, 5.994, 14.098], [3.516, 5.618, 13.202], [4.488, 10.1, 8.379], [6.295, 1.896, 7.522], [8.441, 6.656, 9.873], [9.142, 2.672, 12.366], [5.653, 8.899, 6.205], [4.717, 10.113, 6.77], [10.487, 3.394, 6.712], [2.281, 4.624, 11.125], [3.695, 5.096, 11.69], [4.112, 6.382, 10.85], [5.958, 6.276, 24.35], [2.479, 6.238, 20.633], [2.275, 7.909, 16.556], [7.396, 9.779, 22.823], [1.065, 2.755, 18.985], [1.146, 6.43, 17.076], [7.356, 1.361, 16.271], [8.895, 1.088, 20.205], [3.823, 8.019, 20.215], [7.666, 2.867, 20.699], [5.122, 4.933, 18.63], [5.1, 6.316, 20.565], [3.516, 6.278, 24.298], [2.146, 2.778, 22.818], [11.208, 9.777, 24.349], [6.282, 1.028, 22.532], [10.506, 8.082, 18.833], [6.327, 2.999, 18.5], [7.554, 7.854, 18.919], [11.531, 8.028, 22.535], [6.445, 9.678, 18.896], [6.283, 8.026, 22.536], [2.459, 1.022, 18.675], [11.532, 4.528, 22.534], [1.008, 9.842, 19.07], [3.516, 2.778, 24.291], [6.184, 10.254, 14.463], [10.062, 4.526, 23.927], [7.399, 2.777, 22.828], [9.009, 4.468, 20.239], [11.208, 6.277, 24.349], [9.085, 8.082, 20.269], [7.233, 1.169, 18.912], [6.282, 4.526, 22.535], [3.558, 1.025, 22.336], [10.46, 4.477, 18.762], [2.147, 6.278, 22.823], [3.516, 9.781, 24.296], [4.81, 4.525, 23.924], [8.767, 2.78, 24.305], [8.81, 4.523, 22.342], [10.119, 9.861, 20.562], [3.83, 4.559, 20.226], [1.036, 6.235, 19.008], [8.81, 1.033, 22.343], [2.458, 2.77, 20.623], [8.809, 8.027, 22.342], [5.957, 9.776, 24.347], [4.81, 1.026, 23.921], [10.157, 2.756, 20.516], [7.396, 6.276, 22.825], [7.524, 6.171, 20.698], [4.811, 8.026, 23.925], [8.767, 9.781, 24.296], [4.988, 9.747, 20.406], [3.56, 4.529, 22.337], [2.419, 9.798, 20.644], [10.061, 8.027, 23.926], [11.21, 2.776, 24.347], [11.531, 1.027, 22.531], [3.959, 6.587, 16.632], [10.405, 1.074, 18.746], [5.957, 2.775, 24.35], [4.906, 2.725, 19.919], [9.993, 4.226, 15.668], [3.822, 0.973, 20.176], [8.767, 6.278, 24.298], [1.66, 9.858, 17.004], [10.06, 6.262, 20.494], [3.559, 8.027, 22.341], [2.147, 9.778, 22.822], [10.062, 1.027, 23.926], [5.515, 7.562, 16.494], [7.657, 9.759, 20.63], [5.542, 1.596, 15.296], [9.112, 6.838, 14.785], [7.872, 10.233, 16.1], [3.524, 1.198, 15.82], [7.51, 4.724, 18.746], [9.768, 6.785, 13.35], [6.6, 6.43, 16.897], [4.786, 0.461, 18.219], [0.79, 5.838, 13.374], [2.564, 4.522, 18.639], [3.768, 4.591, 16.947], [1.389, 2.81, 16.867], [5.202, 3.107, 16.843], [5.198, 7.779, 18.636], [8.69, 9.942, 17.49], [5.432, 2.66, 13.744], [6.443, 6.307, 19.255], [2.514, 8.058, 18.726], [3.34, 0.162, 17.068], [2.262, 7.498, 14.632], [0.912, 3.583, 15.42], [9.924, 8.472, 12.795], [3.996, 9.207, 16.46], [2.339, 4.804, 15.287]]}, "run_times": ["melt and quench of 2 cells with the learned potential PET-MAD, 64 runs (170 atoms): 3,135 to 6,532 s each on 4 vCPUs (AMD EPYC).", "r²SCAN relaxation, 127 runs (170 atoms): 95 to 1,466 s each on 16 vCPUs (AMD EPYC, Intel Xeon).", "HSE06 single point, 4 runs (170 atoms): 606 to 835 s each on 16 vCPUs (AMD EPYC)."]}